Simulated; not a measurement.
{"formula": "PtSi", "space_group": "Pnma", "property": "core-level shift in X-ray photoemission", "of": {"line": "Pt 4f", "reference": "platinum, in space group 225"}, "method": {"name": "r²SCAN without spin–orbit coupling, with a core electron lifted to the Fermi level on one atom in a supercell of 32 atoms, and the valence electrons relaxed (ΔSCF). Our own script subtracts the reference crystal's result", "program": "VASP 6.6.1", "known_error": "In our tests on 43 lines of metals it missed the measured shifts by 0.3 eV on average, and Pd's and Pt's in intermetallics were about 0.6 too high."}, "notes": ["A positive shift is a higher binding energy than the reference's. The initial-state part is from the level's depth in the ground state, and the screening part is positive where the hole is screened less well than in the reference. Satellites, vibrations and surfaces are left out.", "The level's depth is from the crystal's own cell, and the screening part from two runs of the supercell with the same settings, with the hole and without. There the hole's atom is a species of its own, and the others may have softer PAW files.", "The reference was calculated at its measured structure."], "structure": {"cell": {"a": 5.616, "b": 3.61, "c": 5.95}, "sites": [["Pt", "4c", 0.0069, 0.25, 0.1938], ["Si", "4c", 0.3223, 0.25, 0.9176]], "relaxed_in": "r²SCAN", "starting_structure": "a measured one from the Crystallography Open Database"}, "values": {"binding_energy_from_the_fermi_level_eV": 73.08, "binding_energy_shift_eV": 2.01, "initial_state_part_eV": 1.33, "screening_part_eV": 0.69, "counted_from": "the Fermi level", "reference_counted_from": "the Fermi level"}, "ground_state": {"method": "r²SCAN", "program": "our DFT code", "energy_above_hull_meV_per_atom": 0, "magnetic_order": "none"}, "run_times": {"this_property": ["VASP, r²SCAN ground state with its core levels, 2 runs: 17 s (1 atom, 24×24×24 k-mesh) and 42 s (8 atoms, 756 k-points) on 16 vCPUs (AMD EPYC).", "VASP, r²SCAN ΔSCF core-level binding energy from a ground state and a core-hole run, 2 runs (4×4×4 k-mesh): 4.8 min (27 atoms) and 7.0 min (32 atoms) on 16 vCPUs.", "Together these used 3.4 vCPU-hours.", "Its runs, timed or not, include those on its reference."]}}